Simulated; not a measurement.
{"formula": "Ti2NbSb2", "space_group": "Cmc2_1", "property": "electric field gradients and quadrupole couplings", "method": {"name": "r²SCAN", "program": "dft", "known_error": "In our tests on 74 crystals, none a known magnet or with a U, 83 quadrupole couplings lay typically 10% from the measured ones, but small ones can be far off, and in four salts with nearly degenerate d orbitals Fe's Mössbauer splittings were mostly 1.6 to 3 times too large."}, "notes": ["The gradients are for atoms at rest. Vzz is the tensor's principal value of largest size. A coupling is the size of eQVzz/h, for the isotope's tabulated quadrupole moment Q (Stone, IAEA, INDC(NDS)-0833, 2021). A site's number counts its element's sites in the structure's order.", "Spin–orbit coupling is left out, which can move the gradients at and beside Sb. In our tests it moved some heavy elements' by next to nothing, and Bi's in Bi₂Se₃ by over half.", "The gradients are those of the magnetic state, whose order, uneven filling of the orbitals or slight distortion can give a site a gradient or an asymmetry that the structure's symmetry forbids. Where it makes a site's atoms differ, the largest is given. An NQR line leaves out the hyperfine field of that order, which would split it."], "caution": "Some of these results are doubtful; see the notes after them.", "structure": {"cell": {"a": 3.968, "b": 15.127, "c": 6.77}, "sites": [["Ti", "4a", 0, 0.0268, 0], ["Ti", "4a", 0, 0.1726, 0.3449], ["Nb", "4a", 0, 0.3662, 0.1613], ["Sb", "4a", 0, 0.2036, 0.9319], ["Sb", "4a", 0, 0.4518, 0.7783]], "relaxed_in": "r²SCAN", "starting_structure": "a calculated one from the Alexandria database"}, "values": {"sites": {"Ti1": {"Vzz_1e21_V_per_m2": -2.87, "asymmetry": 0.64, "isotope": "49Ti", "quadrupole_coupling_size_MHz": 17.1, "highest_NQR_line_MHz": 3.51}, "Ti2": {"Vzz_1e21_V_per_m2": -2.77, "asymmetry": 0.57, "isotope": "49Ti", "quadrupole_coupling_size_MHz": 16.5, "highest_NQR_line_MHz": 3.42}, "Nb": {"Vzz_1e21_V_per_m2": -2.14, "asymmetry": 0.54, "isotope": "93Nb", "quadrupole_coupling_size_MHz": 16.6, "highest_NQR_line_MHz": 2.7}, "Sb1": {"Vzz_1e21_V_per_m2": 4.2, "asymmetry": 0.65, "Vzz_axis": "along c (towards a neighbouring Ti)", "isotope": "121Sb", "quadrupole_coupling_size_MHz": 55.1, "highest_NQR_line_MHz": 15.4}, "Sb2": {"Vzz_1e21_V_per_m2": -4.63, "asymmetry": 0.97, "Vzz_axis": "along a", "isotope": "121Sb", "quadrupole_coupling_size_MHz": 60.8, "highest_NQR_line_MHz": 16.2}}}, "ground_state": {"method": "r²SCAN", "program": "dft", "energy_above_hull_meV_per_atom": 91, "magnetic_order": "antiferromagnetic", "kind_of_order_is_decided_in_this_method": false}, "notes_on_the_results": {"notes": ["By Löwdin's projections, Sb1's p orbital along the axis of Vzz holds 1.25 electrons, and the two across it 1.25 each on average; Sb2's p orbital along the axis of Vzz holds 1.28 electrons, and the two across it 1.26 each on average. These counts move charge from anions to cations, so they compare only between sites with like neighbours, and to about 0.03 electron. In our tests an imbalance of under 0.2 electron followed the gradient poorly.", "At Ti1, Ti2 and Nb, a coarser mesh of k-points may change the gradient by up to a quarter, or by 0.04 × 10²¹ V/m² where it is small.", "Where the asymmetry is near 1, Vzz's sign and axis say little.", "The remaining notes are on the crystal's structure and ground state.", "The magnetic order is undecided, since the lowest states are too close to rank with confidence. Only some starts reach its moments, and DFT often gives such a metal moments that the real one lacks, so this one's may not be real."]}, "run_times": {"this_property": ["r²SCAN single point with electric field gradients, 2 runs (20 atoms, spin-polarised): 3.5 min (240 k-points) and 5.2 min (480 k-points) on 16 vCPUs (AMD EPYC).", "r²SCAN single point (20 atoms, 240 k-points, spin-polarised): 4.0 min on 16 vCPUs (AMD EPYC).", "Together these used 3.4 vCPU-hours."]}}